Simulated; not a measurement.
{"formula": "NbS3", "space_group": "P2_1/m", "property": "surface energy and work function", "of": {"face": "(1 0 0)", "terminations": ["half a plane of S, with S at 0.92 Å beneath it as cut", "S, with S at 0.12 Å, half a plane of S at 0.63 Å and Nb at 1.63 Å beneath it as cut"]}, "method": {"name": "r²SCAN+rVV10 on a slab", "program": "dft", "known_error": "In our r²SCAN tests, work functions were 0.2 eV too low on average and up to 0.7 (37 faces of 16 crystals), and five elements' mean surface energies within 21% of measurement; compounds' are untested."}, "notes": ["The surface stress is rough: in our test on one face of a metal, it went from 0.8 to 1.9 N/m with the mesh and the thickness.", "Layers, chains or molecules can stay where the learned potential left them, with forces under the limit, so the outer atoms' moves are unsure.", "The cut isn't flat, but goes round some atoms.", "The slab's two sides differ, so its energy and stress are their means, and any pair of numbers is in the order of the terminations.", "The slab is bare and stoichiometric. A learned potential (PET-OMat) chose its cut and starting positions, from which r²SCAN+rVV10 relaxed it, with its middle held. A reconstruction may have been missed, and no other thickness was tried."], "structure": {"cell": {"a": 9.588, "b": 3.356, "c": 14.762, "beta": 107.65}, "sites": [["Nb", "2e", 0.024, 0.25, 0.3814], ["Nb", "2e", 0.3384, 0.25, 0.0404], ["Nb", "2e", 0.3949, 0.25, 0.7036], ["S", "2e", 0.1275, 0.25, 0.5645], ["S", "2e", 0.4038, 0.25, 0.2235], ["S", "2e", 0.461, 0.25, 0.9053], ["S", "2e", 0.5835, 0.25, 0.4143], ["S", "2e", 0.7713, 0.25, 0.2527], ["S", "2e", 0.7721, 0.25, 0.6016], ["S", "2e", 0.8272, 0.25, 0.0691], ["S", "2e", 0.8404, 0.25, 0.9321], ["S", "2e", 0.9322, 0.25, 0.7342]], "relaxed_in": "r²SCAN+rVV10", "starting_structure": "a calculated one from the Materials Project", "slab": {"atoms": 48, "thickness_A": 18.3, "surface_cell": {"a": 3.36, "b": 14.76, "gamma": 90.0}}}, "values": {"mean_surface_energy_J_per_m2": 0.39, "work_function_eV": [4.72, 5.71], "mean_tensile_surface_stress_averaged_over_directions_N_per_m": 0.2, "outer_atoms_move_out_from_slab_middle_A": [{"S": -0.03}, {"S": 0.0}]}, "ground_state": {"method": "r²SCAN+rVV10", "program": "dft", "energy_above_hull_meV_per_atom": 0, "magnetic_order": "none"}, "notes_on_the_results": {"notes": ["The cut breaks 4.0 Nb–S (2.59 to 2.76 Å) bonds per nm², besides 2.0 S–S (2.81 Å) contacts, for the two new faces together.", "Another cut of this face gives 0.46 J/m², as the mean of its two sides."]}, "run_times": {"this_property": ["The learned potential PET-OMat, first guess at the structure, which DFT may not use (24 atoms): 14 s on 4 vCPUs (AMD EPYC).", "The learned potential PET-OMat, screening and relaxations of candidate slabs, 3 runs (at most 112 atoms): from 99 s (1 face) to 4.9 min (12 faces) on 16 vCPUs (Intel Xeon), summing to 8.7 min.", "r²SCAN+rVV10 relaxation in a fixed cell, 4 runs (48 atoms, cell with vacuum): from 6.0 min (33 k-points, 7 steps) to 16 min (22 k-points, 8 steps) on 16 vCPUs, summing to 44 min.", "r²SCAN+rVV10 single point, 7 runs: from 28 s (24 atoms, 510 k-points) to 3.1 min (48 atoms, 68 k-points, cell with vacuum) on 16 vCPUs (AMD EPYC), summing to 11 min.", "Together these used 17 vCPU-hours.", "These runs were for 4 cuts of its faces together."]}}